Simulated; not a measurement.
{"formula": "HfPt6In", "space_group": "P4/mmm", "property": "optical response and colour of a metal", "method": {"name": "r²SCAN", "program": "dft", "known_error": "In our tests on 21 metals, its reflectance near 633 nm missed the measured one by 4 percentage points in the median, but by 19 to 28 in copper, TiN and AuAl₂, and in an earlier test by 38 in VN."}, "notes": ["The spectrum is that of independent particles, without local fields or spin–orbit coupling. The free electrons' damping isn't calculated, but taken as 0.1 eV. The transitions between bands are smeared by 0.1 eV, and their lifetimes, which would smooth peaks and dips, are left out.", "A reflectance is a flat surface's at normal incidence, and the colour is that of its mirror reflection in daylight. They and ε are means over polarisations. The film is free-standing and has that mean ε, and the sunlight is AM1.5G. The sphere is far smaller than the wavelength, and a value for a range is a mean over photon energy. The dip is the lowest clear local minimum from 390 to 750 nm, and its place is only rough.", "The lowest plasmon is taken as the first energy at which ε₁ rises through zero with an ε₂ under 2, or under 5 if that zero is sharp. The strongest peak of energy loss can lie far higher. Over 8 eV ε₁ often grazes zero, so the plasmon can be many eV wide, and another zero could have counted. Its energy hasn't been tested against measurement."], "structure": {"cell": {"a": 4.011, "c": 8.017}, "sites": [["Hf", "1a", 0, 0, 0], ["Pt", "1c", 0.5, 0.5, 0], ["Pt", "1d", 0.5, 0.5, 0.5], ["Pt", "4i", 0, 0.5, 0.2446], ["In", "1b", 0, 0, 0.5]], "relaxed_in": "r²SCAN", "starting_structure": "a calculated one from the Alexandria database"}, "values": {"unscreened_plasma_energy_of_free_electrons_eV": 3.64, "least_unscreened_plasma_energy_over_polarisations_eV": 3.54, "polarisation_of_plasmon_and_onset": "none, as they are those of the mean ε", "lowest_plasmon_eV": 20.91, "interband_onset_eV": null, "reflectance_percent": {"450 nm": 62, "550 nm": 57, "633 nm": 60, "650 nm": 61}, "permittivity_at_633_nm": {"ε1": 5.5, "ε2": 35}, "dip_in_reflectance": {"wavelength_nm": 530, "reflectance_percent": 56}, "interband_ε2": {"0.5 eV": 16, "0.75 eV": 22, "1 eV": 32, "1.25 eV": 26, "1.5 eV": 28, "2 eV": 34, "3 eV": 21, "5 eV": 9.2}, "colour_CIELAB": {"L*": 81, "a*": 3, "b*": -3, "C*": 5}, "sunlight_absorbed_by_an_opaque_piece_percent": 42, "daylight_through_a_10_nm_film_percent": 14, "width_of_hyperbolic_range_eV": 0.0, "absorption_of_a_small_sphere_in_water_um2_per_um3": {"400 to 700 nm": 9.3, "700 to 1350 nm": 2.8}, "mean_interband_ε2_from_800_to_2500_nm": 25}, "ground_state": {"method": "r²SCAN", "program": "dft", "energy_above_hull_meV_per_atom": 0, "magnetic_order": "none"}, "notes_on_the_results": {"notes": ["The free electrons' plasma energy is 3.64 eV (3.7 across c and 3.5 along c). The mean ε₁ first rises through zero at 0.56 eV, but with an ε₂ of 23 that is too damped to count as a plasmon. The lowest zero that is sharp, or has little loss, is the plasmon at 20.91 eV.", "Up to 8 eV, the mean ε₂ of the transitions between bands has local peaks of 32 at 1.0 eV and 41 at 1.8 eV. It is already over 1 at 0.3 eV, the lowest energy that is looked at, so no onset is given. A clear window, in which it stays under 1 just above the plasmon, is looked for only where the plasmon lies under 5 eV.", "The absorption of a small sphere of it in water has no strong, clear peak between 0.5 and 5 eV, but rises to 59 μm² per μm³ by 5 eV. The sphere's plasmon needs ε₁ near −3.5 and a small ε₂.", "From 4.28 eV to 4.63 eV, ε₁ is negative for one polarisation and positive for another, and that is the widest of several such stretches. But to count as hyperbolic it has to be larger in size than ε₂ in both, and no such range is 0.05 eV wide. Within that stretch it comes nearest at 4.44 eV, where ε is −1.8 + 11i across c and 1.5 + 11i along c."]}, "run_times": {"this_property": ["r²SCAN single point with independent-particle optics (8 atoms, 486 k-points, 75 empty bands): 16 min on 4 vCPUs (AMD EPYC)."]}}